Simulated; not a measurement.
{"formula": "BaSe", "space_group": "Fm-3m", "property": "the elastic constants, and the bulk, shear and Young's moduli", "method": {"name": "small strains, starting from the crystal as relaxed in PBE+D3", "program": "our DFT code", "run_in": "PBE+D3", "as_run": ["Our DFT code strained the relaxed crystal, in PBE+D3."], "in_general": "The cell is strained slightly along each independent direction, its atoms are relaxed, and the elastic constants are read from the stresses, in the ground state's own method and magnetic order. The moduli are Hill's means for a dense polycrystal at 0 K. They say how a perfect crystal gives at first, and nothing of when it yields or breaks. Our DFT code, VASP or ABINIT gives the forces and stresses, and our own scripts fit the constants to them. Outside our DFT code they also relax the atoms, and they correct VASP's stress for its cutoff."}, "notes": ["Our DFT code strained the relaxed crystal, in PBE+D3."], "values": {"bulk_modulus_in_GPa": 39, "shear_modulus_in_GPa": 22, "Young's_modulus_in_GPa": 56}, "structure": {"cell": {"a": 6.578}, "sites": [["Ba", "4a", 0, 0, 0], ["Se", "4b", 0.5, 0.5, 0.5]], "relaxed_in": "PBE+D3", "starting_structure": "a measured one from the Crystallography Open Database"}, "notes_on_the_results": {"notes": ["Elastic constants in GPa (atoms relaxed under strains of about 1%): C₁₁ = 92.4, C₁₂ = 12.4, C₄₄ = 14.8.", "A polycrystal, by Hill's mean: bulk modulus 39.0 GPa, shear modulus 22.4 GPa, Young's modulus 56.3 GPa, Poisson's ratio 0.26."]}, "run_times": {"this_calculation": ["Our DFT code, PBE+D3 relaxation in a fixed cell for the elastic constants, 2 runs (2 atoms, 7×7×7 k-mesh, 1 step): 2 s each on 4 vCPUs (Intel Xeon)."]}}